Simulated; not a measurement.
{"formula": "Zr2Mn4Fe3C3", "space_group": "C2/c", "property": "magnetic ground state among collinear orders", "method": {"name": "r²SCAN", "program": "dft", "known_error": "On metals of V to Ni other than oxides and halides in our tests, it told rightly whether a magnet has a net moment or is an antiferromagnet in 82 of 96, made strong magnets' net moments 14% too large on average, and gave moments to 13 of 22 that have no magnetic order. Its competing phases and elements may have used any of our builds. Put on one zero, their energies agreed within 0.13 meV per atom in nine of ten, but about one magnetic run in fifty ended in another state."}, "notes": ["The moments are spins alone, and a site's is that within a sphere whose radius is about 0.4 of its atom's shortest bond.", "A label such as Mn1 counts that element's sites, in the structure's order.", "r²SCAN puts the magnetic metals Cr, Fe and Co too low in energy beside many of their compounds, so one that has been made can seem unstable, most of all where that element is among its competing phases.", "Plain r²SCAN's moments in the antiferromagnetic metals that we tested were about right where the measured ones are large, but 1 to 2 μB too high where those are about 2 μB or less. Plain r²SCAN also gives moments, small or large, to many metals that have no magnetic order."], "caution": "Some of these results are doubtful; see the notes after them.", "values": {"magnetic_order": "antiferromagnetic", "kind_of_order_is_decided_in_this_method": true, "net_moment_μB_per_formula_unit": 0.0, "site_moments_μB": {"Zr": [0.17, -0.17], "Mn1": [1.86, -1.86], "Mn2": [1.85, -1.85], "Fe1": [2.88, -2.88], "Fe2": [2.87, -2.87]}, "list_of_orders": [{"order": "the ground state's order (spins opposed in none of the Fe1–Fe2 pairs at 2.55 Å, none of the Fe2–Mn1 pairs at 2.60 Å, none of the Fe2–Mn2 pairs at 2.60 Å, all of the Mn1–Mn1 pairs at 2.68 Å and all of the Mn2–Mn2 pairs at 2.68 Å)", "energy_meV_per_magnetic_atom": -8.3}, {"order": "parallel spins", "energy_meV_per_magnetic_atom": 0}, {"order": "spins opposed in none of the Fe1–Fe2 pairs at 2.55 Å, half of the Fe2–Mn1 pairs at 2.60 Å, none of the Fe2–Mn2 pairs at 2.60 Å, all of the Mn1–Mn1 pairs at 2.68 Å and all of the Mn2–Mn2 pairs at 2.68 Å", "energy_meV_per_magnetic_atom": 51}, {"order": "spins opposed in all of the Fe1–Fe2 pairs at 2.55 Å, none of the Fe2–Mn1 pairs at 2.60 Å, none of the Fe2–Mn2 pairs at 2.60 Å, all of the Mn1–Mn1 pairs at 2.68 Å and all of the Mn2–Mn2 pairs at 2.68 Å", "energy_meV_per_magnetic_atom": 134}, {"order": "Fe opposed to Mn (spins opposed in none of the Fe1–Fe2 pairs at 2.55 Å, all of the Fe2–Mn1 pairs at 2.60 Å, all of the Fe2–Mn2 pairs at 2.60 Å, none of the Mn1–Mn1 pairs at 2.68 Å and none of the Mn2–Mn2 pairs at 2.68 Å)", "energy_meV_per_magnetic_atom": 161}]}, "structure": {"cell": {"a": 8.848, "b": 5.115, "c": 12.936, "beta": 103.34}, "sites": [["Zr", "8f", 0.0422, 0.0822, 0.881], ["Mn", "8f", 0.1097, 0.4102, 0.0789], ["Mn", "8f", 0.2267, 0.4195, 0.4211], ["Fe", "4e", 0, 0.4242, 0.25], ["Fe", "8f", 0.2463, 0.161, 0.2514], ["C", "4c", 0.25, 0.25, 0], ["C", "8f", 0.0871, 0.261, 0.5001]], "relaxed_in": "r²SCAN", "starting_structure": "a calculated one from the Open Quantum Materials Database"}, "ground_state": {"method": "r²SCAN", "program": "dft", "energy_above_hull_meV_per_atom": 131}, "notes_on_the_results": {"notes": ["By their coarse meshes of k-points, the list's energies can be several meV off.", "Spins are parallel out to 2.61 Å, and opposed in all of the Mn1–Mn1 pairs at 2.64 Å and in all of the Mn2–Mn2 pairs at 2.64 Å. The spins form (001) layers 2.0 to 2.2 Å apart, three up and three down.", "This is the lowest state found from 86 collinear starts. The list's distances and energies, per Mn or Fe atom, are from rougher runs with fewer k-points, on the structure relaxed from parallel spins. With the two compared states relaxed and with the full k-points, this state lies 15.0 meV per Mn or Fe atom below parallel spins. The list leaves out further states, from +57 up."]}}